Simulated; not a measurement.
{"formula": "Sr2ZrNbO6", "space_group": "Fm-3m", "property": "plasma frequency and Fermi velocity", "method": {"name": "r²SCAN", "program": "The DFT code and BoltzTraP2 26.3.1", "known_error": "In our tests on 28 metals, its plasma frequencies missed the measured ones by 13% in the median and were mostly too high, most of all in the magnets Fe and FeSn, at 1.7 and 2.6 times the measured."}, "notes": ["BoltzTraP2 interpolated the bands from 72 irreducible k-points. The sums over the Fermi surface are at 300 K, without spin–orbit coupling. The plasma frequency is Drude's, unscreened. All electrons are taken to have one mean free path λ, which isn't calculated. Correlations that make electrons heavier are left out."], "structure": {"cell": {"a": 8.183}, "sites": [["Sr", "8c", 0.25, 0.25, 0.25], ["Zr", "4a", 0, 0, 0], ["Nb", "4b", 0.5, 0.5, 0.5], ["O", "24e", 0.2545, 0, 0]], "relaxed_in": "r²SCAN", "starting_structure": "a calculated one from the Alexandria database"}, "values": {"plasma_frequency_eV": 3.52, "rms_fermi_velocity_1e5_m_per_s": 5.4, "resistivity_times_mean_free_path_1e-16_ohm_m2": 21.4}, "ground_state": {"method": "r²SCAN", "program": "dft", "energy_above_hull_meV_per_atom": 49, "magnetic_order": "none"}, "notes_on_the_results": {"notes": ["On their own k-mesh, these sums have 0.22 states per eV and atom at the Fermi level."]}, "run_times": {"this_property": ["r²SCAN single point with band energies, 2 runs (10 atoms, 7×7×7 k-mesh): 10 s (bands at 29 k-points) and 15 s (bands at 72 k-points) on 4 vCPUs (AMD EPYC).", "r²SCAN single point with band energies (10 atoms, 7×7×7 k-mesh, bands at 320 k-points): 8 s on 16 vCPUs (AMD EPYC).", "BoltzTraP2, band interpolation and Boltzmann transport, 2 runs (10 atoms, 3 bands): 3 s (29 irreducible k-points) and 3 s (72 irreducible k-points) on 4 vCPUs (AMD EPYC).", "Together these used 4.2 vCPU-minutes."]}}